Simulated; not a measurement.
{"series": "Sn in place of Ga at the dislocations of GaAs", "what_changes": "the dislocation", "about": "These values are gathered from the members' own records, and the series may have further members that aren't given here. A pair of members is compared in the methods that have both. The methods disagree on it if two put it in opposite orders, each by more than any stated margin, and it's otherwise too close to tell if one is within that margin. Signs are counted likewise. A percentage is null where the mean size is within the margin. Agreement between methods doesn't show that they're right.", "quantities": [{"quantity": "the binding energy at the best place found, with the Fermi level at mid-gap unless a note says otherwise, in eV (positive for attraction)", "methods_and_checks": ["Plane-wave PAW DFT, on periodic arrays of dislocations 1 to 4 nm apart. r²SCAN relaxed the structures, and the other methods are single points. This kind of calculation missed its small check against measurements. In Si, r²SCAN binds neutral O 44% and neutral B 90% more strongly than measured, and neutral Au 53% more weakly, though measurements average over sites. A weaker check of sites, mostly against images of nitride alloys, passed with 9 of 10: in eight cases in GaN, AlN and diamond (four from one experiment) r²SCAN puts the solute on the observed side of the core, as its size alone would, and in GaN it picks the dislocation that gathers more Al, but not the one that gathers more Mg. Binding energies in other hosts, and the charge levels, are unchecked."], "members": [{"member": "30° Shockley partial (As core)", "note": "Its charge is −1 at the core and +1 in the perfect crystal. Its record lists doubts.", "HSE06": 0.01}, {"member": "30° Shockley partial (Ga core)", "note": "Its charge is +1 at the core and +1 in the perfect crystal. Its record lists doubts.", "r²SCAN": 0.61, "HSE06": 0.64, "dielectric-dependent r²SCAN hybrid": 0.63}, {"member": "90° Shockley partial (As core; double period)", "note": "Its charge is −3 at the core and +1 in the perfect crystal. Its record lists doubts."}, {"member": "90° Shockley partial (Ga core; double period)", "note": "Its charge is +1 at the core and +1 in the perfect crystal. Its record lists doubts.", "r²SCAN": 0.79, "HSE06": 0.81, "dielectric-dependent r²SCAN hybrid": 0.82}, {"member": "Frank partial of vacancy type (As core)", "note": "Its charge is +1 at the core and +1 in the perfect crystal. Its Fermi level is 58% of the way up the gap. Its record lists doubts.", "r²SCAN": 0.63, "HSE06": 0.6, "dielectric-dependent r²SCAN hybrid": 0.63}, {"member": "Frank partial of vacancy type (Ga core)", "note": "Its charge is +1 at the core and +1 in the perfect crystal. Its record lists doubts.", "r²SCAN": 0.4, "HSE06": 0.43, "dielectric-dependent r²SCAN hybrid": 0.41}, {"member": "Lomer edge dislocation (As core)", "note": "Its charge is +1 at the core and +1 in the perfect crystal. Its Fermi level is 47% of the way up the gap. In r²SCAN the clean cell would itself take up charge at that Fermi level, so the neutral line isn't the true reference there. Its record lists other doubts.", "r²SCAN": 0.04, "HSE06": 0.03, "dielectric-dependent r²SCAN hybrid": 0.03}, {"member": "Lomer edge dislocation (Ga core)", "note": "Its charge is +1 at the core and +1 in the perfect crystal. Its Fermi level is 47% of the way up the gap. In r²SCAN the clean cell would itself take up charge at that Fermi level, so the neutral line isn't the true reference there. Its record lists other doubts.", "r²SCAN": 0.8, "HSE06": 0.84, "dielectric-dependent r²SCAN hybrid": 0.83}, {"member": "perfect screw dislocation (glide set)", "note": "Its charge is +1 at the core and +1 in the perfect crystal.", "HSE06": 0.48, "dielectric-dependent r²SCAN hybrid": 0.48}, {"member": "perfect 60° dislocation (As core)", "note": "Its charge is +1 at the core and +1 in the perfect crystal. Its record lists doubts.", "r²SCAN": 0.29, "HSE06": 0.25}, {"member": "perfect 60° dislocation (Ga core)", "note": "Its charge is −1 at the core and +1 in the perfect crystal. Its record lists doubts.", "r²SCAN": 0.39, "HSE06": 0.35, "dielectric-dependent r²SCAN hybrid": 0.39}]}]}